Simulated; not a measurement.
{"formula": "Tl4PaU3O12", "space_group": "Im-3m", "property": "magnetic ordering temperature, exchange couplings and magnons", "method": {"name": "r²SCAN+U (U = 1 eV on uranium) fit to collinear orders' energies, with a classical Monte Carlo", "program": "The DFT code and UppASD 6.0.2", "known_error": "Our tests had too few crystals with such spins to give its error."}, "notes": ["The couplings are from the energies of collinear orders, with the relaxed crystal held. 11 runs were made, in cells of up to 40 atoms. The k-meshes have 18 to 27 points.", "The Curie–Weiss temperature is much rougher than an ordering temperature, and can have the wrong sign where couplings compete.", "With the same couplings, quantum spins S would have mean-field and Curie–Weiss temperatures (S + 1)/S times as large as these classical ones.", "With a U the couplings and magnons may still be too strong. Classical spins order too low, which can hide that in the temperature.", "The remaining notes are on the crystal's structure and ground state.", "Few compounds of Pa have been made, so a missing competing phase is likelier than usual.", "The ground state's moments on uranium are the spins alone, without the orbital moments that spin–orbit coupling brings. The real moments on uranium, and their order, may be quite different, or they may vanish.", "In our tests on UO₂, CeO₂ and CeF₃, the gap in r²SCAN+U was about 1 to 3 eV too narrow (against the measured gaps in Chen and Kaltsoyannis, J. Phys. Chem. C 126, 11426, 2022; Lukens et al., Chemical Science, 2023; and Itoh et al., Journal of Luminescence, 2009).", "With spin–orbit coupling a gap in r²SCAN+U is usually too narrow, so it needn't be nearer the real one than the gap without.", "r²SCAN+U can choose the wrong magnetic order, or give one to a crystal that really has none."], "caution": "Some of these results are doubtful; see the notes after them.", "values": {"neel_temperature_K": null}, "structure": {"cell": {"a": 8.689}, "sites": [["Tl", "8c", 0.25, 0.25, 0.25], ["Pa", "2a", 0, 0, 0], ["U", "6b", 0, 0.5, 0.5], ["O", "12d", 0.25, 0, 0.5], ["O", "12e", 0.2514, 0, 0]], "relaxed_in": "r²SCAN+U (U = 1 eV on uranium)", "starting_structure": "a calculated one from the Alexandria database"}, "ground_state": {"method": "r²SCAN+U", "program": "dft", "energy_above_hull_meV_per_atom": 0, "magnetic_order": "antiferromagnetic"}, "notes_on_the_results": {"notes": ["Because of the f moments of U, none of the figures below is given as a value.", "They are fitted to E = −Σ J e·e over pairs of unit vectors, so a positive J favours parallel spins. There are 5 couplings, out to 8.7 Å, which take in those of longer bonds. The fit misses the energies by 0.00 meV per spin, where those energies span 10.0 meV per spin. The spins are U 1.0 μB, by the orders' net moments. Spin–orbit coupling is left out, and the functional describes the f moments of U badly, so what follows may be far from the truth.", "The chief couplings in meV, each with the first atom's number of such neighbours and how their spins lie: U–U −2.41 (4 at 4.34 Å, opposed), −0.04 (8 at 6.14 Å, parallel), −0.04 (8 at 7.52 Å, opposed), −0.05 (2 at 8.69 Å, parallel), −0.01 (4 at 8.69 Å, parallel).", "All of one atom's couplings add up to: U +9.47 meV. In such a sum each counts as positive where it favours this order. In the model, parallel spins lie 10.0 meV per spin above this order, with the structure held.", "In the model this order is stable against every small turn, so no spiral, canting or other order lies lower.", "In a classical Monte Carlo (UppASD) it orders at 23 K, against 37 K in mean field. The Curie–Weiss temperature is −40 K for these classical spins.", "Magnons, by UppASD's linear spin-wave theory without anisotropy: their band is 19 meV wide, and long waves travel at 7.3 km/s.", "The remaining notes are on the crystal's structure and ground state.", "The ground state's band edges weren't searched for again with spin–orbit coupling, so its gap with that may be too wide."]}, "run_times": {"this_property": ["r²SCAN+U single point, 4 runs (3×3×3 k-mesh, spin-polarised): from 50 s (20 atoms) to 2.5 min (40 atoms) on 4 vCPUs (Intel Xeon), summing to 6.2 min.", "r²SCAN+U single point, 7 runs (40 atoms, spin-polarised): from 40 s (3×3×3 k-mesh) to 2.0 min (18 k-points) on 16 vCPUs (Intel Xeon), summing to 9.4 min.", "UppASD, classical Heisenberg Monte Carlo temperature scan with the model's ground state and spin waves (6 spins and 78 couplings per cell, supercells of some thousands of spins): 14 s on 16 vCPUs (Intel Xeon).", "Together these used 3.0 vCPU-hours."]}}